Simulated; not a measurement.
{"formula": "C5H14Cl2N2O3Pt", "space_group": "P-1", "property": "Bader charges", "method": {"name": "r²SCAN+rVV10, with Bader's analysis of the density", "program": "our DFT code", "known_error": "In our tests on over 100 crystals, our DFT code's and VASP's mean charges of an element differed by 0.01 e in the median, and by about 0.3 e at most, in perchlorates, where our DFT code's match a calculation with all the electrons."}, "notes": ["Sites are numbered by element in the order of the structure's list, and are given only where an element's atoms differ by 0.05 e or more.", "A Bader charge is not an oxidation state: in a salt it's usually smaller, and in an alloy it also counts how the atoms share the space.", "Our own script averages the atoms' charges, and gives any maximum of the density on a bond between two like atoms of a non-metal or metalloid to those atoms.", "The values leave out spin–orbit coupling.", "The remaining notes are on the crystal's structure and ground state.", "In a crystal of molecules, the gap in r²SCAN+rVV10 was typically 35 to 45% narrower than by G₀W₀ in our tests.", "With spin–orbit coupling a gap in r²SCAN+rVV10 is usually too narrow, so it needn't be nearer the real one than the gap without."], "values": {"mean_charges_e": {"N": -0.58, "H": 0.25, "Pt": 0.67, "C": 0.17, "O": -0.92, "Cl": -0.52}, "charges_of_unlike_sites_e": {"N1": -0.51, "N2": -0.66, "H1": 0.03, "H2": 0.44, "H3": 0.05, "H4": 0.08, "H5": 0.04, "H6": 0.05, "H7": 0.07, "H8": 0.06, "H9": 0.08, "H10": 0.05, "H11": 0.64, "H12": 0.65, "H13": 0.61, "H14": 0.61, "Pt1": 0.82, "Pt2": 0.53, "C1": 0.31, "C2": 0.64, "C3": -0.05, "C4": -0.03, "C5": -0.02, "O1": -0.8, "O2": -0.73, "O3": -1.23}, "mean_basin_volumes_Å3": {"N": 8.9, "H": 4.9, "Pt": 21.0, "C": 8.5, "O": 16.6, "Cl": 29.1}}, "structure": {"cell": {"a": 7.349, "b": 8.483, "c": 9.207, "alpha": 102.97, "beta": 101.68, "gamma": 99.53}, "sites": [["N", "2i", 0.156, 0.1573, 0.204], ["N", "2i", 0.1678, 0.8424, 0.961], ["H", "2i", 0.0788, 0.3464, 0.4542], ["H", "2i", 0.1144, 0.1082, 0.2884], ["H", "2i", 0.1273, 0.5396, 0.4079], ["H", "2i", 0.1434, 0.4631, 0.7671], ["H", "2i", 0.1621, 0.5345, 0.1271], ["H", "2i", 0.1994, 0.3473, 0.0158], ["H", "2i", 0.276, 0.6212, 0.7091], ["H", "2i", 0.3104, 0.4318, 0.4409], ["H", "2i", 0.3475, 0.6065, 0.8992], ["H", "2i", 0.3682, 0.463, 0.1914], ["H", "2i", 0.3772, 0.9852, 0.1108], ["H", "2i", 0.4078, 0.1834, 0.3425], ["H", "2i", 0.3875, 0.8008, 0.4567], ["H", "2i", 0.4123, 0.166, 0.5722], ["Pt", "1a", 0, 0, 0], ["Pt", "1b", 0, 0, 0.5], ["C", "2i", 0.1086, 0.3273, 0.2219], ["C", "2i", 0.1029, 0.707, 0.8524], ["C", "2i", 0.1584, 0.4166, 0.3923], ["C", "2i", 0.2174, 0.4236, 0.1325], ["C", "2i", 0.2238, 0.5915, 0.8054], ["O", "2i", 0.3543, 0.1672, 0.227], ["O", "2i", 0.3561, 0.877, 0.034], ["O", "2i", 0.4876, 0.2258, 0.5171], ["Cl", "2i", 0.1133, 0.8248, 0.3275], ["Cl", "2i", 0.2638, 1.0185, 0.6933]], "relaxed_in": "r²SCAN+rVV10", "starting_structure": "a measured one from the Crystallography Open Database"}, "ground_state": {"method": "r²SCAN+rVV10", "program": "our DFT code", "energy_above_hull_meV_per_atom": 286, "magnetic_order": "none"}, "notes_on_the_results": {"notes": ["The basins leave out 4% of the cell, where the density is under 0.001 electrons per bohr³."]}, "run_times": {"this_property": ["Our DFT code, r²SCAN+rVV10 single point with Bader charges (54 atoms, 80 k-points): 19 s on 16 vCPUs (AMD EPYC)."]}}